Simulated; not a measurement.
{"formula": "Mn2NbGa", "space_group": "P4/mmm", "property": "Bader charges", "method": {"name": "r²SCAN, with Bader's analysis of the density", "program": "our DFT code", "known_error": "In our tests on over 100 crystals, our DFT code's and VASP's mean charges of an element differed by 0.01 e in the median, and by about 0.3 e at most, in perchlorates, where our DFT code's match a calculation with all the electrons."}, "notes": ["A Bader charge is not an oxidation state: in a salt it's usually smaller, and in an alloy it also counts how the atoms share the space.", "Our own script averages the atoms' charges, and gives any maximum of the density on a bond between two like atoms of a non-metal or metalloid to those atoms.", "Electrons between the atoms, as in an electride, count as an atom's unless the density has a maximum there.", "The remaining notes are on the crystal's structure and ground state.", "r²SCAN can give a metal moments that are too large, or that the real one lacks, and can choose the wrong order.", "r²SCAN's large moments on Mn made several metals' volumes over 5% too large in our tests."], "caution": "The crystal's structure or ground state is in some doubt; see the notes after the results.", "values": {"mean_charges_e": {"Mn": -0.03, "Nb": 0.57, "Ga": -0.51}, "mean_basin_volumes_Å3": {"Mn": 14.0, "Nb": 16.0, "Ga": 16.8}}, "structure": {"cell": {"a": 3.289, "c": 5.616}, "sites": [["Mn", "2g", 0, 0, 0.255], ["Nb", "1c", 0.5, 0.5, 0], ["Ga", "1d", 0.5, 0.5, 0.5]], "relaxed_in": "r²SCAN", "starting_structure": "a calculated one from the Alexandria database"}, "ground_state": {"method": "r²SCAN", "program": "our DFT code", "energy_above_hull_meV_per_atom": 84, "magnetic_order": "antiferromagnetic"}, "notes_on_the_results": {"notes": ["The remaining notes are on the crystal's structure and ground state.", "Another structure of this formula, one from the Materials Project in space group Fm-3m, lies 33 meV per atom below the crystal."]}, "run_times": {"this_property": ["Our DFT code, r²SCAN single point with Bader charges (8 atoms, 726 k-points, spin-polarised): 47 s on 4 vCPUs (Intel Xeon)."]}}